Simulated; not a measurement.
{"formula": "Sr2Ni(SeO3)2Cl2", "space_group": "P2_1/c", "property": "phonon spectrum", "method": {"name": "harmonic phonons by finite displacements in r²SCAN+U", "program": "The DFT code for the forces and phonopy 4.13 for the interpolation, with our own scripts for the force constants and sums", "known_error": "In our tests of r²SCAN on magnetic insulators, mostly with a U, the highest optical frequency at Γ, without any longitudinal shift, was typically 1% from the measured one and at worst 35% (17 crystals), and the entropy, which lacks the spins' part, up to 22% too low (4)."}, "notes": ["The force constants are from frozen waves at 8 distinct wavevectors, on a superlattice that is at least 10 Å across.", "The LO–TO splitting is from Born charges and ε∞ found by perturbation theory with PBEsol+U, on the crystal as relaxed in PBEsol+U, with a U of 6.2 eV on Ni, so the longitudinal modes and the highest frequency are less sure than the rest.", "The optical frequencies at Γ are without the shift of the longitudinal modes.", "The sums over the modes are given whether or not the crystal survives to each temperature, and leave out anharmonicity, thermal expansion and the spins' part.", "An instability between the calculated wavevectors could be missed, as could a weak one to a uniform strain.", "The Debye temperature is that of a Debye spectrum with the same mean frequency, and can lie far from the usual one, which rests on the sound waves.", "The dispersion's lines are in the reciprocal axes of the conventional cell, and run from Γ up to the wave that doubles the primitive cell. A point with * is interpolated, which is least sure for the lowest branches, and can make a real mode imaginary. At ζ = 0 the longitudinal modes have their shift for that direction.", "Wavevectors q are in the reciprocal axes of the conventional cell.", "The remaining notes are on the crystal's structure and ground state.", "In our tests on oxides of divalent Mn or Ni, the gap in r²SCAN with a U was mostly too narrow, by up to 1.8 eV.", "r²SCAN+U can choose the wrong magnetic order, or give one to a crystal that really has none."], "structure": {"cell": {"a": 5.351, "b": 6.466, "c": 13.082, "beta": 111.37}, "sites": [["Sr", "4e", 0.2832, 0.2013, 0.7667], ["Ni", "2a", 0, 0, 0], ["Se", "4e", 0.4212, 0.74, 0.927], ["Cl", "4e", 0.0622, 0.6773, 0.1041], ["O", "4e", 0.1244, 0.6249, 0.3797], ["O", "4e", 0.3835, 0.0778, 0.1056], ["O", "4e", 0.3812, 0.5722, 0.8246]], "relaxed_in": "r²SCAN+U (U = 2.4 eV on Ni)", "starting_structure": "a calculated one from the Materials Project"}, "values": {"has_imaginary_modes": false, "highest_frequency_cm-1": 853, "optical_frequencies_at_gamma_cm-1": [62, 63, 65, 66, 79, 82, 85, 85, 92, 94, 96, 105, 107, 110, 110, 119, 120, 126, 134, 137, 138, 142, 142, 149, 149, 163, 163, 165, 173, 181, 184, 184, 190, 193, 199, 201, 201, 202, 203, 215, 216, 226, 226, 235, 245, 254, 258, 267, 272, 276, 276, 393, 397, 398, 404, 405, 415, 423, 424, 497, 504, 514, 522, 671, 674, 677, 680, 733, 747, 748, 763, 830, 832, 837, 841], "highest_longitudinal_frequency_at_gamma_cm-1": 853, "frequencies_at_zone_boundary_cm-1": {"q = (0, 0, 1/2)": [35, 35, 36, 36, 54, 54, 75, 75, 85, 85, 90, 90, 95, 95, 104, 104, 112, 112, 123, 123, 135, 135, 137, 137, 145, 145, 151, 151, 160, 160, 176, 176, 182, 182, 190, 190, 198, 198, 201, 201, 207, 207, 216, 216, 226, 226, 239, 239, 259, 259, 269, 269, 279, 279, 395, 395, 400, 400, 412, 412, 425, 425, 508, 508, 528, 528, 672, 672, 679, 679, 737, 737, 758, 758, 834, 834, 844, 844], "q = (0, 1/2, 1/2)": [46, 46, 63, 63, 64, 64, 80, 80, 93, 93, 96, 96, 104, 104, 114, 114, 114, 114, 119, 119, 131, 131, 138, 138, 139, 139, 151, 151, 164, 164, 166, 166, 179, 179, 183, 183, 190, 190, 195, 195, 205, 205, 219, 219, 231, 231, 241, 241, 260, 260, 274, 274, 279, 279, 398, 398, 400, 400, 410, 410, 425, 425, 499, 499, 514, 514, 674, 674, 679, 679, 763, 763, 763, 763, 830, 830, 846, 846], "q = (1/2, 1/2, 0)": [51, 51, 64, 64, 75, 75, 88, 88, 91, 91, 95, 95, 102, 102, 111, 111, 117, 117, 128, 128, 131, 131, 138, 138, 144, 144, 155, 155, 165, 165, 170, 170, 172, 172, 183, 183, 186, 186, 209, 209, 217, 217, 223, 223, 228, 228, 232, 232, 254, 254, 283, 283, 300, 300, 387, 387, 398, 398, 427, 427, 433, 433, 490, 490, 496, 496, 702, 702, 723, 723, 740, 740, 751, 751, 828, 828, 835, 835], "q = (1/2, 1/2, 1/2)": [52, 52, 64, 64, 80, 80, 81, 81, 90, 90, 92, 92, 106, 106, 114, 114, 120, 120, 127, 127, 129, 129, 136, 136, 146, 146, 157, 157, 160, 160, 171, 171, 172, 172, 185, 185, 186, 186, 210, 210, 215, 215, 223, 223, 230, 230, 231, 231, 254, 254, 283, 283, 300, 300, 387, 387, 398, 398, 427, 427, 432, 432, 490, 490, 496, 496, 702, 702, 725, 725, 736, 736, 754, 754, 829, 829, 835, 835], "q = (0, 1/2, 0)": [56, 56, 58, 58, 64, 64, 75, 75, 87, 87, 102, 102, 106, 106, 108, 108, 115, 115, 128, 128, 130, 130, 135, 135, 140, 140, 149, 149, 160, 160, 171, 171, 178, 178, 185, 185, 188, 188, 195, 195, 205, 205, 219, 219, 230, 230, 241, 241, 259, 259, 273, 273, 280, 280, 398, 398, 401, 401, 410, 410, 426, 426, 499, 499, 514, 514, 674, 674, 679, 679, 757, 757, 770, 770, 830, 830, 846, 846], "q = (1/2, 0, 0)": [63, 68, 70, 71, 75, 81, 83, 85, 89, 94, 96, 99, 100, 107, 107, 111, 120, 120, 121, 127, 134, 137, 144, 146, 154, 154, 157, 157, 161, 166, 169, 171, 172, 173, 180, 186, 187, 190, 205, 211, 216, 216, 216, 220, 225, 225, 230, 234, 249, 249, 281, 283, 293, 293, 385, 395, 395, 407, 429, 430, 431, 432, 484, 486, 498, 500, 701, 709, 714, 725, 734, 747, 755, 761, 827, 832, 833, 834], "q = (1/2, 0, 1/2)": [65, 65, 73, 73, 80, 80, 85, 85, 87, 87, 97, 97, 101, 101, 114, 114, 117, 117, 128, 128, 134, 134, 145, 145, 153, 153, 154, 154, 165, 165, 170, 170, 173, 173, 182, 182, 190, 190, 208, 208, 215, 215, 218, 218, 227, 227, 230, 230, 250, 250, 282, 282, 293, 293, 388, 388, 404, 404, 428, 428, 433, 433, 484, 484, 499, 499, 703, 703, 724, 724, 734, 734, 762, 762, 829, 829, 834, 834]}, "dispersion_cm-1": {"(ζ, 0, 0)": {"ζ = 0": [0, 0, 0, 62, 63, 66, 68, 79, 82, 85, 92, 94, 96, 105, 107, 110, 110, 116, 119, 120, 126, 134, 137, 138, 142, 142, 149, 149, 163, 164, 170, 173, 181, 184, 184, 190, 193, 199, 201, 202, 202, 203, 215, 216, 226, 231, 235, 245, 254, 260, 267, 272, 276, 309, 393, 397, 399, 404, 410, 415, 423, 425, 501, 504, 514, 522, 671, 674, 677, 732, 733, 748, 758, 763, 830, 832, 837, 841], "ζ = 1/4*": [43, 44, 59, 65, 66, 68, 75, 80, 87, 88, 98, 98, 99, 102, 110, 115, 118, 119, 123, 123, 133, 137, 142, 145, 151, 153, 155, 156, 157, 161, 170, 172, 173, 178, 181, 185, 189, 193, 196, 196, 204, 204, 220, 222, 228, 230, 243, 245, 253, 254, 275, 279, 279, 298, 389, 396, 403, 407, 413, 417, 427, 432, 493, 502, 503, 506, 684, 692, 699, 729, 732, 750, 755, 762, 829, 833, 833, 839], "ζ = 1/2": [63, 68, 70, 71, 75, 81, 83, 85, 89, 94, 96, 99, 100, 107, 107, 111, 120, 120, 121, 127, 134, 137, 144, 146, 154, 154, 157, 157, 161, 166, 169, 171, 172, 173, 180, 186, 187, 190, 205, 211, 216, 216, 216, 220, 225, 225, 230, 234, 249, 249, 281, 283, 293, 293, 385, 395, 395, 407, 429, 430, 431, 432, 484, 486, 498, 500, 701, 709, 714, 725, 734, 747, 755, 761, 827, 832, 833, 834]}, "(0, ζ, 0)": {"ζ = 0": [0, 0, 0, 62, 63, 65, 66, 82, 84, 85, 85, 94, 95, 96, 105, 107, 110, 112, 119, 120, 126, 137, 138, 142, 142, 144, 149, 149, 163, 163, 165, 173, 182, 184, 188, 190, 193, 199, 201, 201, 202, 203, 216, 226, 226, 235, 242, 245, 257, 258, 267, 272, 276, 293, 397, 397, 399, 404, 405, 415, 424, 430, 497, 504, 514, 526, 671, 674, 679, 680, 747, 748, 763, 776, 830, 832, 837, 853], "ζ = 1/4*": [35, 36, 51, 56, 63, 66, 75, 81, 81, 86, 89, 96, 97, 107, 109, 109, 112, 114, 119, 120, 127, 134, 136, 139, 140, 148, 148, 153, 158, 161, 169, 178, 181, 185, 185, 186, 189, 192, 197, 199, 199, 200, 224, 225, 227, 236, 237, 244, 257, 259, 269, 273, 276, 287, 397, 398, 398, 404, 406, 413, 425, 429, 498, 501, 512, 521, 672, 674, 679, 680, 752, 753, 765, 775, 830, 831, 839, 851], "ζ = 1/2": [56, 56, 58, 58, 64, 64, 75, 75, 87, 87, 102, 102, 106, 106, 108, 108, 115, 115, 128, 128, 130, 130, 135, 135, 140, 140, 149, 149, 160, 160, 171, 171, 178, 178, 185, 185, 188, 188, 195, 195, 205, 205, 219, 219, 230, 230, 241, 241, 259, 259, 273, 273, 280, 280, 398, 398, 401, 401, 410, 410, 426, 426, 499, 499, 514, 514, 674, 674, 679, 679, 757, 757, 770, 770, 830, 830, 846, 846]}, "(0, 0, ζ)": {"ζ = 0": [0, 0, 0, 62, 63, 66, 68, 79, 82, 85, 91, 92, 94, 96, 105, 107, 110, 119, 119, 120, 126, 134, 137, 140, 142, 144, 149, 149, 163, 164, 173, 181, 184, 184, 189, 190, 193, 199, 201, 202, 203, 209, 215, 218, 226, 227, 235, 245, 254, 261, 267, 272, 276, 280, 393, 397, 399, 404, 407, 415, 423, 427, 504, 514, 522, 529, 671, 674, 677, 681, 733, 747, 748, 763, 832, 837, 841, 846], "ζ = 1/4*": [18, 19, 28, 51, 52, 70, 74, 79, 83, 84, 87, 92, 93, 97, 104, 105, 114, 116, 120, 122, 130, 136, 136, 138, 144, 146, 147, 152, 161, 163, 174, 179, 182, 185, 188, 192, 195, 200, 200, 202, 205, 209, 215, 218, 226, 226, 236, 243, 256, 261, 268, 271, 277, 280, 394, 396, 399, 402, 409, 414, 424, 426, 505, 512, 525, 529, 671, 673, 678, 680, 734, 742, 754, 762, 833, 836, 842, 845], "ζ = 1/2": [35, 35, 36, 36, 54, 54, 75, 75, 85, 85, 90, 90, 95, 95, 104, 104, 112, 112, 123, 123, 135, 135, 137, 137, 145, 145, 151, 151, 160, 160, 176, 176, 182, 182, 190, 190, 198, 198, 201, 201, 207, 207, 216, 216, 226, 226, 239, 239, 259, 259, 269, 269, 279, 279, 395, 395, 400, 400, 412, 412, 425, 425, 508, 508, 528, 528, 672, 672, 679, 679, 737, 737, 758, 758, 834, 834, 844, 844]}}, "density_of_states": {"bin_width_cm-1": 50, "percent_of_modes": [2, 14, 17, 17, 12, 7, 0, 4, 7, 3, 2, 0, 0, 3, 4, 3, 5, 0]}, "mean_frequency_cm-1": 294, "mean_frequency_by_element_cm-1": {"Sr": 115, "Ni": 198, "Se": 259, "Cl": 158, "O": 427}, "debye_temperature_of_the_mean_frequency_K": 565, "widest_gap_cm-1": 142, "branch_groups": [{"branches": 54, "range_cm-1": [0, 310], "kinetic_energy_percent": {"O": 28, "Cl": 22, "Sr": 22, "Se": 17, "Ni": 11}}, {"branches": 8, "range_cm-1": [385, 434], "kinetic_energy_percent": {"O": 91}}, {"branches": 4, "range_cm-1": [483, 529], "kinetic_energy_percent": {"O": 81, "Se": 16}}, {"branches": 8, "range_cm-1": [671, 776], "kinetic_energy_percent": {"O": 84, "Se": 16}}, {"branches": 4, "range_cm-1": [827, 853], "kinetic_energy_percent": {"O": 87, "Se": 12}}], "zero_point_energy_meV_per_atom": 54.7, "vibrational_free_energy_meV_per_atom": {"50 K": 54, "100 K": 51, "200 K": 37, "298 K": 14, "600 K": -94, "1000 K": -295}, "vibrational_entropy_J_per_K_mol_atoms": {"50 K": 2.6, "100 K": 8.4, "200 K": 18.6, "298 K": 26.3, "600 K": 41.7, "1000 K": 54.0}, "isochoric_heat_capacity_J_per_K_mol_atoms": {"50 K": 5.3, "100 K": 11.7, "200 K": 17.6, "298 K": 20.4, "600 K": 23.5, "1000 K": 24.4}, "isochoric_specific_heat_at_298_K_J_per_g_K": 0.475, "mean_on_site_force_constant_N_per_m": {"Sr": 81, "Ni": 159, "Se": 564, "Cl": 58, "O": 227}, "rms_displacement_along_one_axis_at_298_K_Å": {"Sr": 0.107, "Ni": 0.089, "Se": 0.089, "Cl": 0.121, "O": 0.112}, "rms_displacement_along_one_axis_at_0_K_Å": {"Sr": 0.045, "Ni": 0.043, "Se": 0.039, "Cl": 0.06, "O": 0.063}, "rms_displacement_by_axis_at_298_K_Å": {"Sr": {"a": 0.113, "b": 0.098, "c": 0.104}, "Ni": {"a": 0.076, "b": 0.097, "c": 0.09}, "Se": {"a": 0.081, "b": 0.095, "c": 0.087}, "Cl": {"a": 0.126, "b": 0.11, "c": 0.119}, "O": {"a": 0.106, "b": 0.112, "c": 0.115}}}, "ground_state": {"method": "r²SCAN+U", "program": "dft", "energy_above_hull_meV_per_atom": 0, "magnetic_order": "antiferromagnetic"}, "notes_on_the_results": {"notes": ["The zone's boundary is listed only where a wave doubles the cell. The softest mode there has 35% of its kinetic energy on Sr, 28% on Se, 16% on O and 11% on Cl, and moves the atoms mostly along a.", "The forces are those of its calculated antiferromagnetic order at 0 K."]}, "run_times": {"this_property": ["r²SCAN+U single point, 186 runs (spin-polarised): from 18 s (52 atoms, 16 k-points) to 5.2 min (104 atoms, 8 k-points) on 16 vCPUs, summing to 6.1 h.", "PBEsol+U single point, 2 runs (52 atoms, spin-polarised): 15 s (12 k-points) and 65 s (50 k-points) on 16 vCPUs (Intel Xeon).", "PBEsol+U relaxation (52 atoms, 12 k-points, spin-polarised, 8 steps): 74 s on 16 vCPUs (Intel Xeon).", "PBEsol+U single point with band energies, 3 runs (52 atoms, 50 k-points, spin-polarised): from 65 s (bands at 20 k-points) to 98 s (bands at 49 k-points) on 16 vCPUs (Intel Xeon), summing to 4.2 min.", "PBEsol+U DFPT permittivity and Born charges with their ground state (52 atoms, 12 k-points, further k-points of its own for the field's response, spin-polarised): 53 s on 16 vCPUs (AMD EPYC).", "phonopy, phonon spectrum and thermal properties from given force constants (26 atoms): 15 s on 4 vCPUs (Intel Xeon).", "phonopy, phonon density of states from given force constants (26 atoms): 4 s on 4 vCPUs (Intel Xeon).", "phonopy, phonon dispersion from given force constants (26 atoms): 2 s on 4 vCPUs (Intel Xeon).", "Together these used 100 vCPU-hours."]}}